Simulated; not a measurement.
{"formula": "K3Fe(CN)6", "space_group": "P2_1/c", "property": "Bader charges", "method": {"name": "r²SCAN, with Bader's analysis of the density", "program": "our DFT code", "known_error": "In our tests on over 100 crystals, our DFT code's and VASP's mean charges of an element differed by 0.01 e in the median, and by about 0.3 e at most, in perchlorates, where our DFT code's match a calculation with all the electrons."}, "notes": ["A Bader charge is not an oxidation state: in a salt it's usually smaller, and in an alloy it also counts how the atoms share the space.", "Our own script averages the atoms' charges, and gives any maximum of the density on a bond between two like atoms of a non-metal or metalloid to those atoms.", "The remaining notes are on the crystal's structure and ground state.", "r²SCAN can choose the wrong magnetic order, or give one to a crystal that really has none."], "caution": "The crystal's structure or ground state is in some doubt; see the notes after the results.", "values": {"mean_charges_e": {"K": 0.89, "Fe": 1.22, "C": 0.82, "N": -1.46}, "mean_basin_volumes_Å3": {"K": 21.3, "Fe": 7.8, "C": 11.4, "N": 24.1}}, "structure": {"cell": {"a": 8.266, "b": 13.526, "c": 13.213, "beta": 128.1}, "sites": [["K", "4e", 0.1098, 0.2421, 0.4829], ["K", "4e", 0.1351, 0.0007, 0.7608], ["K", "4e", 0.336, 0.5007, 0.7121], ["Fe", "4e", 0.3922, 0.7459, 0.016], ["C", "4e", 0.1761, 0.6621, 0.4619], ["C", "4e", 0.2236, 0.6863, 0.8489], ["C", "4e", 0.287, 0.6533, 0.0721], ["C", "4e", 0.3892, 0.1541, 0.4241], ["C", "4e", 0.4413, 0.1924, 0.8186], ["C", "4e", 0.4983, 0.1585, 0.0342], ["N", "4e", 0.0475, 0.6062, 0.4344], ["N", "4e", 0.1234, 0.6494, 0.7477], ["N", "4e", 0.2237, 0.6005, 0.1099], ["N", "4e", 0.2534, 0.0998, 0.3863], ["N", "4e", 0.3456, 0.1502, 0.721], ["N", "4e", 0.4277, 0.1003, 0.062]], "relaxed_in": "r²SCAN", "starting_structure": "a measured one from the Crystallography Open Database"}, "ground_state": {"method": "r²SCAN", "program": "our DFT code", "energy_above_hull_meV_per_atom": 118, "magnetic_order": "antiferromagnetic", "kind_of_order_is_decided_in_this_method": false}, "notes_on_the_results": {"notes": ["The remaining notes are on the crystal's structure and ground state.", "The crystal's relaxation began in space group Pbcn with 64 atoms in the primitive cell, and didn't keep that symmetry.", "The magnetic order is undecided, since the lowest states are too close to rank with confidence.", "The gap depends on the order: in r²SCAN and on the same k-points, another state, with a net moment of 1.0 μB per formula unit, has a gap that is 0.08 eV narrower.", "Without a U, the gap in r²SCAN of a compound with moments on an open d shell can be several times too narrow."]}, "run_times": {"this_property": ["Our DFT code, r²SCAN single point with Bader charges (128 atoms, 3×3×3 k-mesh, spin-polarised): 57 min on 16 vCPUs (Intel Xeon)."]}}